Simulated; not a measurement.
{"formula": "Li2Ti2RhIrGa2", "space_group": "P-4m2", "property": "Bader charges", "method": {"name": "r²SCAN, with Bader's analysis of the density", "program": "our DFT code", "known_error": "In our tests on over 100 crystals, our DFT code's and VASP's mean charges of an element differed by 0.01 e in the median, and by about 0.3 e at most, in perchlorates, where our DFT code's match a calculation with all the electrons."}, "notes": ["A Bader charge is not an oxidation state: in a salt it's usually smaller, and in an alloy it also counts how the atoms share the space.", "Our own script averages the atoms' charges, and gives any maximum of the density on a bond between two like atoms of a non-metal or metalloid to those atoms.", "Electrons between the atoms, as in an electride, count as an atom's unless the density has a maximum there.", "The values leave out spin–orbit coupling.", "The remaining notes are on the crystal's structure and ground state.", "r²SCAN can give a metal moments that are too large, or that the real one lacks, and can choose the wrong order."], "structure": {"cell": {"a": 4.287, "c": 6.07}, "sites": [["Li", "1a", 0, 0, 0], ["Li", "1c", 0.5, 0.5, 0.5], ["Ti", "2g", 0, 0.5, 0.2509], ["Rh", "1b", 0.5, 0.5, 0], ["Ir", "1d", 0, 0, 0.5], ["Ga", "2g", 0, 0.5, 0.7507]], "relaxed_in": "r²SCAN", "starting_structure": "a calculated one from the Open Quantum Materials Database"}, "values": {"mean_charges_e": {"Li": 0.83, "Ti": 1.34, "Rh": -1.82, "Ir": -2.21, "Ga": -0.15}, "mean_basin_volumes_Å3": {"Li": 3.1, "Ti": 11.0, "Rh": 23.9, "Ir": 26.5, "Ga": 16.5}}, "ground_state": {"method": "r²SCAN", "program": "our DFT code", "energy_above_hull_meV_per_atom": 0, "magnetic_order": "ferromagnetic"}, "run_times": {"this_property": ["Our DFT code, r²SCAN single point with Bader charges (8 atoms, 768 k-points, spin-polarised): 2.1 min on 4 vCPUs (Intel Xeon)."]}}